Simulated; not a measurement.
{"formula": "NaAcOsO6", "space_group": "P312", "property": "band gap", "method": {"name": "HSE06, without phonons or spin–orbit coupling, but for the values that name the coupling", "program": "dft", "known_error": "In our tests on 13 compounds of Ru, Rh or Os without moments, to which it gave under 2.3 eV, HSE06's gap was always wider than the measured one, by 0.35 eV on average."}, "notes": ["The change that spin–orbit coupling makes to the gap is from HSE06 made self-consistent with it."], "values": {"band_gap_eV": 2.21, "gap_type": "direct", "valence_top_at": "Γ", "conduction_bottom_at": "Γ", "least_direct_gap_eV": 2.21, "band_gap_with_spin_orbit_eV": 2.09, "gap_type_with_spin_orbit": "indirect, but nearly direct", "least_direct_gap_with_spin_orbit_eV": 2.11}, "structure": {"cell": {"a": 5.51, "c": 5.111}, "sites": [["Na", "1a", 0, 0, 0], ["Ac", "1d", "1/3", "2/3", 0.5], ["Os", "1e", "2/3", "1/3", 0], ["O", "6l", 0.393, 0.0595, 0.7918]], "relaxed_in": "r²SCAN", "starting_structure": "a calculated one from the Alexandria database"}, "ground_state": {"method": "r²SCAN", "program": "dft", "energy_above_hull_meV_per_atom": 22, "band_gap_eV": 1.35, "band_gap_with_spin_orbit_eV": 1.25, "magnetic_order": "none"}, "run_times": {"this_property": ["HSE06 single point with band energies, 2 runs (9 atoms): 18 s (36 k-points, bands at 1 k-point) and 52 s (150 k-points, bands at 3 k-points) on 16 vCPUs (Intel Xeon).", "HSE06+SOC single point with band energies (9 atoms, 36 k-points, bands at 1 k-point): 1.8 min on 32 vCPUs (Intel Xeon).", "Together these used 77 vCPU-minutes."]}}